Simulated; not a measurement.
{"formula": "TlCu4Se3", "space_group": "P4/mmm", "property": "relaxed structure and formation energy", "method": {"name": "r²SCAN", "program": "our DFT code", "known_error": "On compounds other than oxides and halides in our tests, it missed measured formation enthalpies by 0.06 eV per atom and volumes by 1.6% on average. Its competing phases and elements may have used one too. Put on one zero, their energies agreed within 0.13 meV per atom in nine of ten, but about one magnetic run in fifty ended in another state."}, "notes": ["A learned potential took the relaxation's first steps, and DFT finished it. No distortion of lower symmetry was looked for, except any that an order of spins or orbitals brings, so the crystal may be unstable against one.", "The values with spin–orbit coupling rest on a further run, with no atom moved. All the others leave it out. In our tests on six compounds, our DFT code and VASP differed by 0.01 eV per atom on average in the coupling's effect on the formation energy.", "The hull is built from a list of measured and predicted phases of these elements, in the same method. Most of those were relaxed by a learned potential and then loosely by DFT, which in a few left the potential's cell as it was.", "In our tests the cohesive energies of 22 transition metals missed by 0.4 eV per atom on average, and a compound carries its elements' errors in proportion.", "Without spin–orbit coupling, which lowers free atoms of Tl, Pb, Bi and Po, the cohesive energy is too high.", "The states at the Fermi level are averaged over about 0.1 eV.", "A label such as Se1 counts that element's sites, in the structure's order.", "The formation energy is relative to hcp Tl, fcc Cu and trigonal Se."], "structure": {"cell": {"a": 3.904, "c": 10.188}, "sites": [["Tl", "1a", 0, 0, 0], ["Cu", "4i", 0, 0.5, 0.3397], ["Se", "1b", 0, 0, 0.5], ["Se", "2h", 0.5, 0.5, 0.2002]], "relaxed_in": "r²SCAN", "before_relaxation": {"source": "a calculated one from the Materials Project", "space_group": "P4/mmm", "cell": {"a": 3.867, "c": 10.131}, "sites": [["Tl", "1a", 0, 0, 0], ["Cu", "4i", 0, 0.5, 0.3383], ["Se", "1b", 0, 0, 0.5], ["Se", "2h", 0.5, 0.5, 0.1936]]}}, "values": {"formation_energy_eV_per_atom": -0.241, "energy_above_hull_meV_per_atom": 18, "cohesive_energy_eV_per_atom": 3.4, "band_gap_eV": 0.0, "states_at_fermi_level_per_eV_per_atom": 0.35, "unenhanced_sommerfeld_coefficient_mJ_per_K2_per_mol_of_atoms": 0.83, "density_g_per_cm3": 7.44, "volume_Å3_per_atom": 19.41, "magnetic_order": "none", "formation_energy_with_spin_orbit_eV_per_atom": -0.221, "band_gap_with_spin_orbit_eV": 0.0, "states_at_fermi_level_with_spin_orbit_per_eV_per_atom": 0.35, "dimensions_of_bonding": 3, "is_polar": false, "nearest_neighbours_Å": {"Cu–Se": 2.41, "Tl–Se": 3.43}, "neighbours": {"Tl": "8 Se at 3.43 Å [TlSe₈ cube]", "Cu": "4 Se (2 at 2.41 and 2 at 2.55 Å) and 4 Cu at 2.76 Å [CuSe₄ tetrahedron, angles 100 to 112°]", "Se1": "8 Cu at 2.55 Å", "Se2": "4 Cu at 2.41 Å and 4 Tl at 3.43 Å"}, "shortest_distances_of_other_pairs_Å": {"Tl–Tl": 3.9, "Tl–Cu": 3.97}, "lowest_mixture_of_other_formulas": [{"formula": "TlCu2Se2", "space_group": "I4/mmm", "share_of_atoms": 0.625, "formation_energy_eV_per_atom": -0.318, "structure_is_from": "the Materials Project"}, {"formula": "Cu3Se2", "space_group": "P-42_1m", "share_of_atoms": 0.312, "formation_energy_eV_per_atom": -0.191, "structure_is_from": "the Materials Project"}, {"formula": "Cu", "share_of_atoms": 0.062}], "energy_above_that_mixture_meV_per_atom": 18}, "repeats": [{"of": "relaxation and ground state", "report": ["VASP relaxed TlCu₄Se₃ again in r²SCAN, from our DFT code's structure but with its own starting spins, with VASP's own PAW files and energies of the elements. Our DFT code's values are in brackets.", "It has space group P4/mmm, with a = 3.901 Å (3.904 Å), c = 10.187 Å (10.188 Å), and no atom shifted by more than 0.002 Å within the cell.", "Formation energy: −0.244 eV per atom (−0.241).", "Volume: 19.38 Å³ per atom (19.41).", "Gap: 0.00 eV (0.00)."], "run_times": {"this_calculation": ["The learned potential PET-OMat, finite-difference Hessian to precondition DFT's relaxation, 2 runs (8 atoms): 7 to 8 s each on 4 vCPUs (Intel Xeon)."]}}], "notes_on_the_results": {"notes": ["Another structure of this formula, one from the Materials Project in space group Pnnm, lies 3 meV per atom above the crystal, which counts as a tie, and has nearly the same volume.", "The relaxed crystal is itself among the listed phases, one from the Materials Project, and the Materials Project or the COD lists a sample in its space group.", "No lower state came from starting with parallel spins."]}, "run_times": {"relaxation_and_ground_state": ["Our DFT code, r²SCAN single point, 4 runs (8 atoms): from 9 s (196 k-points, light settings) to 15 s (196 k-points, spin-polarised, light settings) on 4 vCPUs (AMD EPYC), summing to 50 s.", "Our DFT code, r²SCAN relaxation (8 atoms, 256 k-points, 6 steps): 26 s on 4 vCPUs (AMD EPYC).", "Our DFT code, r²SCAN relaxation (8 atoms, 588 k-points, 6 steps): 14 s on 16 vCPUs (AMD EPYC).", "Our DFT code, r²SCAN single point with band energies (8 atoms, 294 k-points, bands at 149 k-points): 25 s on 4 vCPUs (AMD EPYC).", "Our DFT code, r²SCAN single point with density of states (8 atoms, 128 k-points, 1,024-point k-mesh for the density of states): 22 s on 4 vCPUs (AMD EPYC).", "Our DFT code, r²SCAN+SOC single point with density of states (8 atoms, 128 k-points, 1,024-point k-mesh for the density of states): 29 s on 16 vCPUs (AMD EPYC).", "Together these used 20 vCPU-minutes."]}}